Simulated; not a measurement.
{"formula": "C7H7BrSe", "space_group": "Pna2_1", "property": "Bader charges", "method": {"name": "r²SCAN+rVV10, with Bader's analysis of the density", "program": "our DFT code", "known_error": "In our tests on over 100 crystals, our DFT code's and VASP's mean charges of an element differed by 0.01 e in the median, and by about 0.3 e at most, in perchlorates, where our DFT code's match a calculation with all the electrons."}, "notes": ["Sites are numbered by element in the order of the structure's list, and are given only where an element's atoms differ by 0.05 e or more.", "A Bader charge is not an oxidation state: in a salt it's usually smaller, and in an alloy it also counts how the atoms share the space.", "Our own script averages the atoms' charges, and gives any maximum of the density on a bond between two like atoms of a non-metal or metalloid to those atoms.", "The remaining notes are on the crystal's structure and ground state.", "In a crystal of molecules, the gap in r²SCAN+rVV10 was typically 35 to 45% narrower than by G₀W₀ in our tests."], "values": {"mean_charges_e": {"C": -0.09, "H": 0.07, "Se": 0.26, "Br": -0.11}, "charges_of_unlike_sites_e": {"C1": 0.0, "C2": -0.02, "C3": -0.26, "C4": 0.0, "C5": -0.24, "C6": -0.01, "C7": -0.13}, "mean_basin_volumes_Å3": {"C": 10.8, "H": 6.2, "Se": 30.1, "Br": 37.4}}, "structure": {"cell": {"a": 5.754, "b": 6.952, "c": 18.638}, "sites": [["C", "4a", 0.0321, 0.063, 0], ["C", "4a", 0.0634, 0.9159, 0.432], ["C", "4a", 0.057, 0.0218, 0.8712], ["C", "4a", 0.1281, 0.4155, 0.447], ["C", "4a", 0.1518, 0.9593, 0.7184], ["C", "4a", 0.2247, 0.4372, 0.379], ["C", "4a", 0.25, 0.9792, 0.0066], ["H", "4a", 0.041, 0.6506, 0.953], ["H", "4a", 0.0625, 0.8865, 0.5466], ["H", "4a", 0.0909, 0.9875, 0.6642], ["H", "4a", 0.1269, 0.3861, 0.3332], ["H", "4a", 0.1764, 0.8055, 0.7267], ["H", "4a", 0.1887, 0.5393, 0.2285], ["H", "4a", 0.2326, 0.849, 0.4266], ["Se", "4a", 0.0909, 0.9412, 0.2807], ["Br", "4a", 0.1094, 0.4545, 0.5986]], "relaxed_in": "r²SCAN+rVV10", "starting_structure": "a measured one from the Crystallography Open Database"}, "ground_state": {"method": "r²SCAN+rVV10", "program": "our DFT code", "energy_above_hull_meV_per_atom": 165, "magnetic_order": "none"}, "run_times": {"this_property": ["Our DFT code, r²SCAN+rVV10 single point with Bader charges (64 atoms, 48 k-points): 84 s on 16 vCPUs (Intel Xeon)."]}}